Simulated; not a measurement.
{"formula": "CeCm3(PO4)4", "space_group": "Cm", "property": "magnetic ground state among collinear orders", "method": {"name": "r²SCAN+U (U = 1 eV on Ce)", "program": "dft", "known_error": "On oxides and halides of Ce and uranium we have tested it on only two measured magnets, which are too few to give its error."}, "notes": ["The moments are spins alone, and a site's is that within a sphere whose radius is about 0.4 of its atom's shortest bond.", "A label such as Cm1 counts that element's sites, in the structure's order.", "The values with spin–orbit coupling rest on a further run, with no atom moved and the spins started along c. All the others leave it out. A small change in Ce's spin doesn't show that the coupling matters little.", "Nearly all the compounds of Cm from which the hull is built are copies of like elements' compounds, so a missing competing phase is likelier than usual.", "The electrons with a U may settle in several states, and this is the lowest that a search found in this cell. The moment on Ce is the spin alone, without the orbital moment, which opposes the spin and is usually larger.", "In our tests on UO₂, CeO₂ and CeF₃, the gap in r²SCAN+U was about 1 to 3 eV too narrow (against the measured gaps in Chen and Kaltsoyannis, J. Phys. Chem. C 126, 11426, 2022; Lukens et al., Chemical Science, 2023; and Itoh et al., Journal of Luminescence, 2009)."], "caution": "Some of these results are doubtful; see the notes after them.", "structure": {"cell": {"a": 9.445, "b": 7.1, "c": 9.444, "beta": 97.49}, "sites": [["Ce", "2a", -0.0004, 0, 0.0002], ["Cm", "2a", 0.1243, 0, 0.6246], ["Cm", "2a", 0.4995, 0, 0.5005], ["Cm", "2a", 0.6248, 0, 0.1261], ["P", "2a", 0.2513, 0, 0.2517], ["P", "2a", 0.3755, 0, 0.8739], ["P", "2a", 0.7478, 0, 0.749], ["P", "2a", 0.8736, 0, 0.3768], ["O", "2a", 0.2135, 0, 0.8825], ["O", "2a", 0.2416, 0, 0.4137], ["O", "2a", 0.3843, 0, 0.7119], ["O", "2a", 0.4134, 0, 0.2423], ["O", "2a", 0.7115, 0, 0.3857], ["O", "2a", 0.7378, 0, 0.9109], ["O", "2a", 0.8823, 0, 0.2147], ["O", "2a", 0.9095, 0, 0.7387], ["O", "4b", 0.1714, 0.3284, 0.6728], ["O", "4b", 0.1756, 0.172, 0.1759], ["O", "4b", 0.4506, 0.3288, 0.4527], ["O", "4b", 0.4518, 0.1704, 0.9513]], "relaxed_in": "r²SCAN+U (U = 1 eV on Ce)", "starting_structure": "a guess, made by putting other elements into another crystal's structure, with its cell estimated from like compounds, by learned potentials and a fit to DFT's volumes"}, "values": {"magnetic_order": "ferrimagnetic", "kind_of_order_is_decided_in_this_method": false, "net_moment_μB_per_formula_unit": 6.0, "magnetisation_T": 0.22, "site_moments_μB": {"Ce": -0.95, "Cm1": 6.48, "Cm2": -6.48, "Cm3": 6.48}, "with_spin_orbit": {"sizes_of_spin_moments_μB": {"Ce": 0.94, "Cm": 6.3}, "net_spin_moment_μB_per_formula_unit": 5.85}, "without_it_on_the_same_k_points": {"sizes_of_spin_moments_μB": {"Ce": 0.95, "Cm": 6.48}, "net_spin_moment_μB_per_formula_unit": 6.0}, "list_of_orders": [{"order": "the ground state's order (spins opposed in all of the Cm2–Cm3 pairs at 3.87 Å, all of the Cm1–Cm2 pairs at 3.87 Å, all of the Cm2–Cm3 pairs at 5.87 Å and all of the Ce–Cm3 pairs at 3.88 Å)", "energy_meV_per_magnetic_atom": -5.9}, {"order": "spins opposed in all of the Cm2–Cm3 pairs at 3.87 Å, all of the Cm1–Cm2 pairs at 3.87 Å, 2/3 of the Cm2–Cm3 pairs at 5.87 Å and all of the Ce–Cm3 pairs at 3.88 Å", "energy_meV_per_magnetic_atom": -5.8}, {"order": "spins opposed in all of the Cm2–Cm3 pairs at 3.87 Å, all of the Cm1–Cm2 pairs at 3.87 Å, 2/3 of the Cm2–Cm3 pairs at 5.87 Å and none of the Ce–Cm3 pairs at 3.88 Å", "energy_meV_per_magnetic_atom": -5.7}, {"order": "Ce opposed to Cm (spins opposed in none of the Cm2–Cm3 pairs at 3.87 Å, none of the Cm1–Cm2 pairs at 3.87 Å, none of the Cm2–Cm3 pairs at 5.87 Å and all of the Ce–Cm3 pairs at 3.88 Å)", "energy_meV_per_magnetic_atom": -0.2}, {"order": "parallel spins", "energy_meV_per_magnetic_atom": 0}]}, "ground_state": {"method": "r²SCAN+U", "program": "dft", "energy_above_hull_meV_per_atom": 17}, "notes_on_the_results": {"notes": ["By their coarse meshes of k-points, the list's energies can be several meV off.", "The magnetic order is undecided, since the lowest states are too close to rank with confidence. One of them has opposed spins and no net moment, and the values are for another. Cm spins are opposed in all of the Cm2–Cm3 pairs at 3.87 Å and in all of the Cm1–Cm2 pairs at 3.87 Å.", "This is the lowest state found from 36 collinear starts. The list's distances and energies, per Ce or Cm atom, are from rougher runs with fewer k-points, on the structure relaxed from parallel spins. With the full k-points, and relaxed only where that promised a gain, this state lies 5.9 meV per Ce or Cm atom below parallel spins. Relaxing this order promised next to no gain, so its structure is the one to which the parallel start relaxed. The list leaves out further states, from −5.7 up."]}}